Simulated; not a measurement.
{"formula": "CrGeS3", "space_group": "R-3", "property": "Bader charges", "method": {"name": "r²SCAN+rVV10, with Bader's analysis of the density", "program": "our DFT code", "known_error": "In our tests on over 100 crystals, our DFT code's and VASP's mean charges of an element differed by 0.01 e in the median, and by about 0.3 e at most, in perchlorates, where our DFT code's match a calculation with all the electrons."}, "notes": ["A Bader charge is not an oxidation state: in a salt it's usually smaller, and in an alloy it also counts how the atoms share the space.", "Our own script averages the atoms' charges, and gives any maximum of the density on a bond between two like atoms of a non-metal or metalloid to those atoms.", "The remaining notes are on the crystal's structure and ground state.", "Without a U, the gap in r²SCAN+rVV10 of a compound with moments on an open d shell can be several times too narrow.", "r²SCAN+rVV10 can choose the wrong magnetic order, or give one to a crystal that really has none."], "structure": {"cell": {"a": 5.987, "c": 18.722}, "sites": [["Cr", "6c", 0, 0, 0.1661], ["Ge", "6c", 0, 0, 0.4384], ["S", "18f", 0.0021, 0.3677, 0.4175]], "relaxed_in": "r²SCAN+rVV10", "starting_structure": "a calculated one from the Alexandria database"}, "values": {"mean_charges_e": {"Cr": 1.4, "Ge": 1.04, "S": -0.81}, "mean_basin_volumes_Å3": {"Cr": 10.0, "Ge": 13.9, "S": 24.3}}, "ground_state": {"method": "r²SCAN+rVV10", "program": "our DFT code", "energy_above_hull_meV_per_atom": 30, "magnetic_order": "antiferromagnetic"}, "run_times": {"this_property": ["Our DFT code, r²SCAN+rVV10 single point with Bader charges (10 atoms, 200 k-points, spin-polarised): 23 s on 16 vCPUs (AMD EPYC)."]}}